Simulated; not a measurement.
{"formula": "C22H22CoN8O6S2", "space_group": "P-1", "property": "Bader charges", "method": {"name": "r²SCAN+rVV10, with Bader's analysis of the density", "program": "our DFT code", "known_error": "In our tests on over 100 crystals, our DFT code's and VASP's mean charges of an element differed by 0.01 e in the median, and by about 0.3 e at most, in perchlorates, where our DFT code's match a calculation with all the electrons."}, "notes": ["Sites are numbered by element in the order of the structure's list, and are given only where an element's atoms differ by 0.05 e or more.", "A Bader charge is not an oxidation state: in a salt it's usually smaller, and in an alloy it also counts how the atoms share the space.", "Our own script averages the atoms' charges, and gives any maximum of the density on a bond between two like atoms of a non-metal or metalloid to those atoms.", "The remaining notes are on the crystal's structure and ground state.", "Without a U, the gap in r²SCAN+rVV10 of a compound with moments on an open d shell can be several times too narrow.", "r²SCAN+rVV10 can choose the wrong magnetic order, or give one to a crystal that really has none."], "caution": "The crystal's structure or ground state is in some doubt; see the notes after the results.", "values": {"mean_charges_e": {"Co": 1.41, "C": 0.31, "O": -1.41, "N": -1.33, "H": 0.19, "S": 3.4}, "charges_of_unlike_sites_e": {"C1": 1.08, "C2": 0.44, "C3": 1.05, "C4": 0.35, "C5": -0.03, "C6": -0.04, "C7": 0.43, "C8": 0.37, "C9": -0.02, "C10": -0.01, "C11": -0.21, "N1": -1.3, "N2": -1.31, "N3": -1.36, "N4": -1.36, "H1": 0.14, "H2": 0.13, "H3": 0.1, "H4": 0.07, "H5": 0.09, "H6": 0.53, "H7": 0.12, "H8": 0.53, "H9": 0.1, "H10": 0.12, "H11": 0.11}, "mean_basin_volumes_Å3": {"Co": 9.5, "C": 11.0, "O": 16.6, "N": 14.1, "H": 5.4, "S": 5.0}}, "structure": {"cell": {"a": 7.833, "b": 9.587, "c": 9.88, "alpha": 59.88, "beta": 85.89, "gamma": 75.34}, "sites": [["Co", "1a", 0, 0, 0], ["C", "2i", 0.16, 0.174, 0.6856], ["C", "2i", 0.1366, 0.9377, 0.7236], ["C", "2i", 0.1793, 0.2522, 0.008], ["C", "2i", 0.1877, 0.0209, 0.5742], ["C", "2i", 0.2458, 0.609, 0.6227], ["C", "2i", 0.2577, 0.5947, 0.4909], ["C", "2i", 0.3297, 0.9994, 0.1583], ["C", "2i", 0.4116, 0.1007, 0.1746], ["C", "2i", 0.397, 0.5554, 0.7216], ["C", "2i", 0.4224, 0.5282, 0.4498], ["C", "2i", 0.4419, 0.5141, 0.3124], ["O", "2i", 0.1426, 0.4684, 0.2694], ["O", "2i", 0.171, 0.7528, 0.1407], ["O", "2i", 0.3253, 0.5669, 0.0463], ["N", "2i", 0.1189, 0.0347, 0.7917], ["N", "2i", 0.1842, 0.0953, 0.0538], ["N", "2i", 0.2026, 0.1704, 0.5527], ["N", "2i", 0.3144, 0.2599, 0.0785], ["H", "2i", 0.0825, 0.361, 0.9251], ["H", "2i", 0.1577, 0.2788, 0.7001], ["H", "2i", 0.1126, 0.8154, 0.7875], ["H", "2i", 0.1183, 0.6595, 0.6523], ["H", "2i", 0.1404, 0.6358, 0.4163], ["H", "2i", 0.2161, 0.2713, 0.448], ["H", "2i", 0.2135, 0.989, 0.4832], ["H", "2i", 0.3356, 0.3669, 0.0656], ["H", "2i", 0.3653, 0.8658, 0.2125], ["H", "2i", 0.3873, 0.5677, 0.8251], ["H", "2i", 0.4712, 0.9244, 0.7579], ["S", "2i", 0.2565, 0.5812, 0.1811]], "relaxed_in": "r²SCAN+rVV10", "starting_structure": "a measured one from the Crystallography Open Database"}, "ground_state": {"method": "r²SCAN+rVV10", "program": "our DFT code", "energy_above_hull_meV_per_atom": 222, "magnetic_order": "ferromagnetic", "kind_of_order_is_decided_in_this_method": false}, "notes_on_the_results": {"notes": ["The basins leave out 4% of the cell, where the density is under 0.001 electrons per bohr³.", "The remaining notes are on the crystal's structure and ground state.", "The magnetic order is undecided, since the lowest states are too close to rank with confidence. The spins lie 7.8 Å or more apart and hardly couple, so they would be paramagnetic at all but the lowest temperatures."]}, "run_times": {"this_property": ["Our DFT code, r²SCAN+rVV10 single point with Bader charges (61 atoms, 80 k-points, spin-polarised): 4.5 min on 16 vCPUs (AMD EPYC)."]}}